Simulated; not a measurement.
{"formula": "La8Sn5Te", "space_group": "I-4", "property": "relaxed structure and formation energy", "method": {"name": "r²SCAN", "program": "dft", "known_error": "On alloys and other crystals with few anions or none in our tests, it missed measured formation enthalpies by 0.05 eV per atom and volumes by 1.5% on average. Its competing phases and elements may have used any of our builds. Put on one zero, their energies agreed within 0.13 meV per atom in nine of ten, but about one magnetic run in fifty ended in another state."}, "notes": ["A learned potential took the relaxation's first steps, and DFT finished it. No distortion of lower symmetry was looked for, except any that an order of spins or orbitals brings, so the crystal may be unstable against one.", "The values with spin–orbit coupling rest on a further run, with no atom moved and the spins started along c. All the others leave it out.", "The hull is built from a list of measured and predicted phases of these elements, in the same method. Most of those were relaxed by a learned potential and then loosely by DFT, which in a few left the potential's cell as it was.", "The states at the Fermi level are averaged over about 0.1 eV.", "A label such as La1 counts that element's sites, in the structure's order.", "The formation energy is relative to double hcp La, grey Sn and trigonal Te.", "Our list of phases has no other structure of this formula, so none was compared."], "caution": "Some of these results are doubtful; see the notes after them.", "values": {"formation_energy_eV_per_atom": -1.031, "energy_above_hull_meV_per_atom": 16, "cohesive_energy_eV_per_atom": 4.6, "band_gap_eV": 0.0, "states_at_fermi_level_per_eV_per_atom": 0.7, "unenhanced_sommerfeld_coefficient_mJ_per_K2_per_mol_of_atoms": 1.65, "density_g_per_cm3": 6.44, "volume_Å3_per_atom": 33.76, "magnetic_order": "ferromagnetic", "kind_of_order_is_decided_in_this_method": false, "net_moment_μB_per_formula_unit": 1.84, "formation_energy_with_spin_orbit_eV_per_atom": -1.034, "band_gap_with_spin_orbit_eV": 0.0, "states_at_fermi_level_with_spin_orbit_per_eV_per_atom": 0.69, "dimensions_of_bonding": 3, "is_polar": false, "nearest_neighbours_Å": {"La–Sn": 3.23, "La–Te": 3.29}, "neighbours": {"La1": "5 Sn at 3.23 to 3.56 Å, 1 Te at 3.59 Å and 3 La (1 at 3.75, 1 at 3.83 and 1 at 3.84 Å)", "La2": "5 Sn at 3.25 to 3.53 Å, 1 Te at 3.29 Å and 3 La (1 at 3.75, 1 at 3.76 and 1 at 3.83 Å)", "Sn1": "8 La (4 at 3.25 and 4 at 3.53 Å)", "Sn2": "8 La at 3.23 to 3.56 Å", "Te": "8 La (4 at 3.29 and 4 at 3.59 Å)"}, "lowest_mixture_of_other_formulas": [{"formula": "La4Sn3", "space_group": "I-43d", "share_of_atoms": 0.5, "formation_energy_eV_per_atom": -0.931, "structure_is_by_analogy": true}, {"formula": "La5Sn3", "space_group": "P6_3/mcm", "share_of_atoms": 0.286, "formation_energy_eV_per_atom": -0.832, "structure_is_from": "the Materials Project"}, {"formula": "La3SnTe2", "space_group": "C2/c", "share_of_atoms": 0.214, "formation_energy_eV_per_atom": -1.604, "structure_is_from": "Alexandria"}], "energy_above_that_mixture_meV_per_atom": 16}, "structure": {"cell": {"a": 9.813, "c": 9.817}, "sites": [["La", "8g", 0.0709, 0.3178, 0.9407], ["La", "8g", 0.0724, 0.1773, 0.3048], ["Sn", "2a", 0, 0, 0], ["Sn", "8g", 0.1264, 0.2491, 0.6233], ["Te", "2c", 0, 0.5, 0.25]], "relaxed_in": "r²SCAN", "before_relaxation": {"source": "a calculated one from the Alexandria database", "space_group": "I-4", "cell": {"a": 9.779, "c": 9.776}, "sites": [["La", "8g", 0.0715, 0.3197, 0.9426], ["La", "8g", 0.0732, 0.1781, 0.3034], ["Sn", "2a", 0, 0, 0], ["Sn", "8g", 0.126, 0.2488, 0.6235], ["Te", "2c", 0, 0.5, 0.25]]}}, "notes_on_the_results": {"notes": ["The relaxed crystal is itself among the listed phases, one from Alexandria.", "The magnetic order is undecided, since the lowest states are too close to rank with confidence. DFT often gives a metal weak moments that the real one lacks, so this one's may not be real."]}, "run_times": {"relaxation_and_ground_state": ["The learned potential PET-MAD, first guess at the structure, which DFT may not use (14 atoms): 11 s on 4 vCPUs (AMD EPYC).", "r²SCAN single point, 2 runs (14 atoms): 54 s (3×3×3 k-mesh, spin-polarised) and 76 s (192 k-points) on 4 vCPUs (Intel Xeon Platinum 8488C).", "r²SCAN single point (14 atoms, 192 k-points, spin-polarised): 39 s on 16 vCPUs (AMD EPYC).", "r²SCAN relaxation (14 atoms, 96 k-points, spin-polarised, 4 steps): 57 s on 16 vCPUs (Intel Xeon).", "r²SCAN single point, 9 runs (light settings): from 35 s to 3.0 min (both of those: 14 atoms, 96 k-points, spin-polarised) on 4 vCPUs, summing to 14 min.", "r²SCAN single point with band energies (14 atoms, 192 k-points, bands at 89 k-points, spin-polarised): 6.1 min on 4 vCPUs (Intel Xeon 6975P-C).", "r²SCAN single point with density of states (14 atoms, 45 k-points, 360-point k-mesh for the density of states, spin-polarised): 4.2 min on 4 vCPUs (Intel Xeon Platinum 8259CL).", "r²SCAN+SOC single point with density of states (14 atoms, 45 k-points, 360-point k-mesh for the density of states): 1.8 min on 16 vCPUs (AMD EPYC).", "Together these used 2.7 vCPU-hours."]}}